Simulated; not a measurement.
{"formula": "YZnGa", "space_group": "P6_3/mmc", "property": "surface energy and work function", "of": {"face": "(1 0 -1 0)", "termination": "half a plane of Y, with ZnGa at 1.25 Å beneath it as cut"}, "method": {"name": "r²SCAN on a slab", "program": "dft", "known_error": "In our r²SCAN tests, work functions were 0.2 eV too low on average and up to 0.7 (37 faces of 16 crystals), and five elements' mean surface energies within 21% of measurement; compounds' are untested."}, "notes": ["The surface stress is rough: in our test on one face of a metal, it went from 0.8 to 1.9 N/m with the mesh and the thickness.", "The cut leaves half of one plane on each side, and a face that ends in a whole plane can have very different values.", "The cut breaks 18.7 Y–Ga (3.11 Å), 18.7 Y–Zn (3.11 Å), 6.2 Y–Y (3.69 Å) and 6.2 Zn–Ga (2.51 Å) bonds per nm², for the two new faces together.", "The slab is bare and stoichiometric. A learned potential (PET-OMat) chose its cut and starting positions, from which r²SCAN relaxed it, with its middle held. A reconstruction may have been missed, and no other thickness was tried.", "The remaining notes are on the crystal's structure and ground state.", "A real form can lie above another if it is made at high pressure or temperature. DFT can also misrank two forms, as r²SCAN puts rutile above anatase, and hcp Co above bcc."], "caution": "Some of these results are doubtful; see the notes after them.", "values": {"surface_energy_J_per_m2": 1.7, "work_function_eV": 2.7, "tensile_surface_stress_averaged_over_directions_N_per_m": 0.4, "outer_atoms_move_out_from_slab_middle_A": {"Y": -0.26}}, "structure": {"cell": {"a": 4.344, "c": 7.376}, "sites": [["Y", "2a", 0, 0, 0], ["Zn", "2c", "1/3", "2/3", 0.25], ["Ga", "2d", "1/3", "2/3", 0.75]], "relaxed_in": "r²SCAN", "starting_structure": "a calculated one from the Materials Project", "slab": {"atoms": 24, "thickness_A": 15.0, "surface_cell": {"a": 4.34, "b": 7.38, "gamma": 90.0}}}, "ground_state": {"method": "r²SCAN", "program": "dft", "energy_above_hull_meV_per_atom": 24, "magnetic_order": "none"}, "notes_on_the_results": {"notes": ["Relaxed in a learned potential, the crystal itself gains a little by distorting, which may have lowered this surface energy by up to 0.08 J/m².", "Another cut of this face gives 1.72 J/m².", "The remaining notes are on the crystal's structure and ground state.", "The crystal lies 24 meV per atom above another structure of this formula, one built by analogy with a form of ErZnGa, in space group P6_3mc."]}, "run_times": {"this_property": ["The learned potential PET-OMat, first guess at the structure, which DFT may not use (6 atoms): 7 s on 4 vCPUs (Intel Xeon).", "The learned potential PET-OMat, screening and relaxations of candidate slabs, 3 runs (at most 112 atoms): from 29 s (1 face) to 4.1 min (13 faces) on 16 vCPUs (AMD EPYC), summing to 5.6 min.", "r²SCAN relaxation in a fixed cell (30 atoms, 36 k-points, cell with vacuum, 5 steps): 5 s on one H100 GPU.", "r²SCAN relaxation in a fixed cell, 3 runs (cell with vacuum): from 11 s (12 atoms, 81 k-points, 8 steps) to 60 s (24 atoms, 45 k-points, 5 steps) on 16 vCPUs, summing to 1.7 min.", "r²SCAN single point, 5 runs: from 11 s (6 atoms, 1,521 k-points) to 2.6 min (6 atoms, 1,950 k-points) on 4 vCPUs, summing to 6.1 min.", "r²SCAN single point, 2 runs (24 atoms, 104 k-points, cell with vacuum): 47 to 59 s each on 16 vCPUs (Intel Xeon).", "Together these used 2.8 vCPU-hours and 5 s of an H100.", "These runs were for 4 cuts of its faces together."]}}